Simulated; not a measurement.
{"formula": "Mn5Te8", "space_group": "P-3m1", "property": "band gap", "method": {"name": "HSE06, without phonons or spin–orbit coupling", "program": "dft", "known_error": "In our tests HSE06 left no gap in two magnets that are measured to have one of about 1 eV or more."}, "notes": ["The calculation keeps the crystal's symmetry, so it could miss a gap that needs orbitals or charges to order, or atoms to pair.", "The remaining notes are on the crystal's structure and ground state.", "r²SCAN+rVV10 can give a metal moments that are too large, or that the real one lacks, and can choose the wrong order.", "r²SCAN's large moments on Mn made several metals' volumes over 5% too large in our tests."], "caution": "The crystal's structure or ground state is in some doubt; see the notes after the results.", "structure": {"cell": {"a": 8.007, "c": 6.098}, "sites": [["Mn", "1a", 0, 0, 0], ["Mn", "1b", 0, 0, 0.5], ["Mn", "3e", 0.5, 0, 0], ["Te", "2d", "1/3", "2/3", 0.2393], ["Te", "6i", 0.1685, 0.8315, 0.7451]], "relaxed_in": "r²SCAN+rVV10", "starting_structure": "a calculated one, made by putting other elements into a structure from the Materials Project or the Crystallography Open Database and relaxing it with the learned potential PET-OMat"}, "values": {"band_gap_eV": 0.0}, "ground_state": {"method": "r²SCAN+rVV10", "program": "dft", "energy_above_hull_meV_per_atom": 16, "band_gap_eV": 0.0, "band_gap_with_spin_orbit_eV": 0.0, "magnetic_order": "ferromagnetic"}, "notes_on_the_results": {"notes": ["Neither spin has a gap at the Fermi level in HSE06.", "The remaining notes are on the crystal's structure and ground state.", "Another structure of this formula, one built by analogy with a form of V₅Te₈, in space group C2/m, lies 6 meV per atom below the crystal.", "The Mn ions lie on a symmetry axis and, by a rough count from the net moment, may have their d level partly filled, and no run started from a Jahn–Teller distortion that alternates from ion to ion. So r²SCAN+rVV10 could have missed a gap that needs such a distortion, or an order of the orbitals or charges."]}, "run_times": {"this_property": ["HSE06 single point with band energies (13 atoms, 60 k-points, bands at 9 k-points, spin-polarised): 84 s on 16 vCPUs (AMD EPYC).", "HSE06 single point with band energies (13 atoms, 60 k-points, bands at 9 k-points, spin-polarised): 1.9 min on 32 vCPUs (AMD EPYC).", "PBEsol+U single point, 2 runs (13 atoms, 9 k-points, spin-polarised): 5 to 7 s each on 4 vCPUs.", "PBEsol+U search for the lowest filling of the orbitals (13 atoms, 9 k-points, spin-polarised, light settings): 7 s on 4 vCPUs (AMD EPYC).", "Together these used 83 vCPU-minutes."]}}